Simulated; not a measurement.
{"formula": "LiBaTaS4", "space_group": "P2_1/m", "property": "effective masses", "method": {"name": "r²SCAN+rVV10 without spin–orbit coupling or phonons, as the bare bands' conductivity masses, averaged over each edge's carriers at 300 K", "program": "The DFT code and BoltzTraP2 26.3.1", "known_error": "In our tests against HSE06 with spin–orbit coupling, r²SCAN's mean masses were 8% off for the electrons of 12 semiconductors and 13% off for the holes of nine, which were mostly too light."}, "notes": ["A carrier's mass is the harmonic mean over directions.", "The distance to the next band is the least at one k-point, among the states within 0.1 eV of the edge.", "Coordinates of k are in the reciprocal axes of the conventional cell.", "The remaining notes are on the crystal's structure and ground state.", "The gap in r²SCAN+rVV10 is typically 20 to 30% too narrow, by our tests."], "caution": "The crystal's structure or ground state is in some doubt; see the notes after the results.", "structure": {"cell": {"a": 6.462, "b": 6.882, "c": 8.377, "beta": 106}, "sites": [["Li", "2e", 0.3007, 0.25, -0.0159], ["Ba", "2e", 0.2575, 0.25, 0.4396], ["Ta", "2e", 0.7293, 0.25, 0.8235], ["S", "2e", 0.9576, 0.25, 0.0802], ["S", "2e", 0.8823, 0.25, 0.6089], ["S", "4f", 0.5054, 0.0032, 0.2201]], "relaxed_in": "r²SCAN+rVV10", "starting_structure": "a calculated one from the Alexandria database"}, "values": {"electron_mass_mₑ": 1.2, "electron_masses_by_direction_mₑ": {"along b": 0.7, "at 3° from c": 1.2, "at 3° from the normal to the bc plane": 4.3}, "electron_density_of_states_mass_mₑ": 1.6, "effective_density_of_conduction_states_at_300_K_per_cm3": 5.1e+19, "conduction_bottom_at": "Γ", "distance_to_the_next_conduction_band_eV": 0.27, "hole_mass_mₑ": 1.4, "hole_masses_by_direction_mₑ": {"along b": 0.68, "at 6° from the normal to the bc plane": 1.8, "at 6° from c": 12}, "hole_density_of_states_mass_mₑ": 2.2, "effective_density_of_valence_states_at_300_K_per_cm3": 8.2e+19, "valence_top_at": "zone-boundary point k = (0.5, 0, −0.5)", "distance_to_the_next_valence_band_eV": 0.2}, "ground_state": {"method": "r²SCAN+rVV10", "program": "dft", "energy_above_hull_meV_per_atom": 89, "magnetic_order": "none"}, "notes_on_the_results": {"notes": ["The remaining notes are on the crystal's structure and ground state.", "The crystal's relaxation moved far from the starting structure."]}, "run_times": {"this_property": ["r²SCAN+rVV10 single point with band energies, 5 runs (14 atoms, 24 k-points): from 9 s (bands at 48 k-points) to 20 s (bands at 320 k-points) on 16 vCPUs (Intel Xeon), summing to 78 s.", "BoltzTraP2, band interpolation and Boltzmann transport (14 atoms, 6 bands, 558 irreducible k-points): 4 s on 4 vCPUs (AMD EPYC).", "Together these used 21 vCPU-minutes."]}}